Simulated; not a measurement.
{"material": "amorphous Ti₀.₆Be₀.₄O₁.₃₇N₀.₁₅ on GaN", "family": "amorphous insulators on GaN and silicon carbide", "design": {"channel": "GaN", "host": "Ti", "guest": "Be", "share": 0.4, "nitrogen": 0.1}, "what": "one cell of amorphous Ti₀.₆Be₀.₄O₁.₃₇N₀.₁₅", "formula": "Be18Ti27N6O63", "method": "Quenched from the melt with the learned potential PET-MAD, which also gave the vibrations, and relaxed with its cell in r²SCAN (our DFT code). The gap with vibrations is from one snapshot, so its difference from the gap at rest is noisy. A gap is at Γ. It passes over one filled level for every 20 anions, and up to as many empty ones that are spread over fewer than ten atoms. The optical permittivity is from r²SCAN in VASP.", "check_against_measurements": {"summary": "Barriers for holes were compared with 18 photoemission values from three groups, mostly of simple oxides on GaN. A change of insulator within one group's values was 0.63 eV off, against 1.03 eV for predicting no change, but among the metal oxides alone it was hardly better than predicting no change. Barriers for electrons failed the same check (1.6 eV off, no better than no change), and oxynitrides, the interface's own dipole and the other properties are unchecked.", "properties": {"barrier for holes": {"bar": "missed, with an error in a change of 0.63 eV, where 0.5 was allowed and predicting no change gives 1.03", "least_change_taken_as_resolved": "0.65 eV"}}, "failed": {"barrier for electrons": "an error in a change of 1.63 eV, against a bar of 0.50 and 1.60 for predicting no change"}}, "known_limit": "Against 12 measured cases on GaN and SiC, ten of this method's conduction edges were within about 0.8 eV, as often high as low. MgO's was about 3 eV too low, and that of an oxide of Al and Ti 1.5 eV too high. So a change in the barrier for electrons between insulators was no better than predicting none.", "caveats": ["By our own rule, a cell is partly crystallised if its cations' strongest Bragg peak is over half a perfect crystal's. Glassy ones have 0.15 to 0.4 of it, and some lie between.", "The hybrid's gaps of these glasses can miss those of real films by about 2 eV either way. Silica's is 9.9 eV against a measured 8.9 (Afanas'ev and Stesmans, 2000), and MgO's barriers on GaN are 2.3 eV for holes and 0.1 for electrons, against a measured 1.2 and 2.8 (Supardan and colleagues, 2019)."], "quench_ps": 14.7, "partly_crystallised": false, "density_g_cm3": 3.261, "optical_permittivity_zz": 4.453, "gap_ev": {"r2scan": 3.208, "hse06": 4.054, "dielectric_dependent_pbe0": 4.587, "dielectric_dependent_pbe0_with_vibrations": 4.486}, "cations": {"Be": {"anions_around": 3.722, "median_bond_angstrom": 1.628}, "Ti": {"anions_around": 5.259, "median_bond_angstrom": 1.917}}, "largest_force_left_ev_angstrom": 0.031, "structure_from_learned_potential": {"lattice_angstrom": [[10.937, 0.0, 0.0], [0.0, 10.937, 0.0], [0.0, 0.0, 10.937]], "sites_fractional": [["O", 0.3372, 0.7978, 0.1733], ["O", 0.3892, 0.5006, 0.3627], ["Ti", 0.7506, 0.6862, 0.5114], ["Ti", 0.029, 0.6685, 0.4188], ["Be", 0.2498, 0.7898, 0.7834], ["O", 0.742, 0.3685, 0.242], ["O", 0.0162, 0.5391, 0.7403], ["Ti", 0.1572, 0.2298, 0.8641], ["Be", 0.9867, 0.8316, 0.0291], ["O", 0.392, 0.4687, 0.9178], ["Be", 0.2259, 0.3759, 0.133], ["N", 0.2853, 0.5274, 0.155], ["O", 0.8084, 0.5935, 0.8915], ["Be", 0.0051, 0.2789, 0.2047], ["Be", 0.0924, 0.3917, 0.9961], ["Be", 0.4973, 0.3742, 0.9245], ["Ti", 0.4538, 0.7134, 0.6593], ["N", 0.7654, 0.9758, 0.3298], ["Be", 0.6929, 0.4526, 0.4993], ["O", 0.5187, 0.412, 0.1889], ["O", 0.0317, 0.3315, 0.5693], ["O", 0.1373, 0.5239, 0.9314], ["Ti", 0.9729, 0.6166, 0.8968], ["Ti", 0.3996, 0.1141, 0.0094], ["O", 0.1111, 0.9028, 0.0463], ["O", 0.594, 0.8839, 0.1588], ["O", 0.2762, 0.735, 0.6573], ["Be", 0.8377, 0.3567, 0.3496], ["O", 0.7096, 0.5538, 0.6185], ["Ti", 0.5847, 0.2144, 0.6444], ["O", 0.5005, 0.2477, 0.0028], ["O", 0.3032, 0.9557, 0.5598], ["Ti", 0.4505, 0.0267, 0.5051], ["O", 0.5015, 0.6878, 0.2771], ["O", 0.8144, 0.0224, 0.9797], ["Ti", 0.2774, 0.1499, 0.3027], ["Ti", 0.2842, 0.043, 0.7126], ["N", 0.5834, 0.3602, 0.5537], ["O", 0.0061, 0.3043, 0.919], ["O", 0.9708, 0.5982, 0.0756], ["O", 0.7029, 0.178, 0.7568], ["O", 0.8629, 0.7511, 0.353], ["O", 0.9831, 0.1614, 0.1352], ["Be", 0.1294, 0.4784, 0.7962], ["Ti", 0.7808, 0.9944, 0.4975], ["O", 0.2922, 0.3056, 0.2396], ["O", 0.0561, 0.0843, 0.8979], ["O", 0.5622, 0.7232, 0.5281], ["N", 0.871, 0.8243, 0.1243], ["O", 0.9604, 0.2957, 0.3331], ["Ti", 0.5584, 0.4756, 0.6752], ["Ti", 0.7204, 0.3162, 0.8534], ["Ti", 0.0784, 0.984, 0.4278], ["O", 0.8171, 0.3866, 0.4865], ["Ti", 0.6101, 0.0001, 0.2797], ["O", 0.8251, 0.3846, 0.7487], ["O", 0.5416, 0.6381, 0.7834], ["O", 0.4624, 0.8641, 0.7395], ["O", 0.772, 0.8417, 0.5645], ["Be", 0.3812, 0.424, 0.2395], ["Be", 0.0388, 0.2613, 0.4418], ["O", 0.3406, 0.7391, 0.4356], ["Be", 0.1673, 0.2958, 0.6262], ["O", 0.6303, 0.0822, 0.5275], ["O", 0.4673, 0.9672, 0.9716], ["O", 0.9692, 0.5598, 0.2936], ["O", 0.0141, 0.9385, 0.2869], ["O", 0.1607, 0.5695, 0.4474], ["N", 0.7051, 0.6146, 0.1334], ["O", 0.5105, 0.9111, 0.3946], ["O", 0.0746, 0.3911, 0.1429], ["O", 0.9394, 0.043, 0.5106], ["Ti", 0.3019, 0.6545, 0.2798], ["Ti", 0.3244, 0.5882, 0.9917], ["Ti", 0.6597, 0.619, 0.9578], ["Ti", 0.3011, 0.4871, 0.501], ["O", 0.6089, 0.1496, 0.1976], ["O", 0.9164, 0.6131, 0.5354], ["Be", 0.4861, 0.7706, 0.1557], ["Ti", 0.8576, 0.6651, 0.1931], ["O", 0.1418, 0.7313, 0.2636], ["Be", 0.4824, 0.7636, 0.4099], ["O", 0.6885, 0.5614, 0.3938], ["Be", 0.2486, 0.8038, 0.5311], ["O", 0.6293, 0.4373, 0.9593], ["O", 0.2346, 0.9739, 0.3296], ["O", 0.4081, 0.5362, 0.6252], ["Be", 0.0338, 0.5212, 0.1762], ["Ti", 0.4875, 0.8165, 0.901], ["O", 0.3056, 0.1243, 0.8709], ["Be", 0.1184, 0.9577, 0.9109], ["O", 0.7733, 0.2585, 0.0038], ["N", 0.6607, 0.7968, 0.9256], ["Ti", 0.6429, 0.2961, 0.1298], ["O", 0.3049, 0.0809, 0.143], ["O", 0.9941, 0.7753, 0.8985], ["O", 0.2653, 0.3365, 0.5272], ["O", 0.1973, 0.9201, 0.7977], ["Ti", 0.9232, 0.1531, 0.99], ["O", 0.2199, 0.3053, 0.0013], ["O", 0.1039, 0.821, 0.4903], ["O", 0.4185, 0.1383, 0.3904], ["Ti", 0.1895, 0.8811, 0.1973], ["Ti", 0.9138, 0.4449, 0.6189], ["Be", 0.8783, 0.884, 0.2729], ["O", 0.4844, 0.681, 0.033], ["O", 0.4377, 0.1222, 0.6552], ["O", 0.1723, 0.1527, 0.6797], ["Ti", 0.6048, 0.5473, 0.251], ["O", 0.1359, 0.1588, 0.405], ["O", 0.1878, 0.361, 0.7546], ["O", 0.5475, 0.3401, 0.7819], ["O", 0.3132, 0.7335, 0.8949], ["Ti", 0.7315, 0.8936, 0.0414]]}, "structure_after_r2scan": {"lattice_angstrom": [[10.831, -0.278, 0.24], [-0.278, 10.72, 0.066], [0.24, 0.066, 11.181]], "sites_fractional": [["O", 0.3462, 0.8029, 0.1673], ["O", 0.3835, 0.5038, 0.3517], ["Ti", 0.7523, 0.7003, 0.5058], ["Ti", 0.0348, 0.6674, 0.4185], ["Be", 0.2579, 0.7844, 0.7836], ["O", 0.7516, 0.3618, 0.2444], ["O", 0.0233, 0.5484, 0.7368], ["Ti", 0.1544, 0.2195, 0.8665], ["Be", 0.0035, 0.7915, 0.0499], ["O", 0.3916, 0.4608, 0.9224], ["Be", 0.211, 0.3728, 0.1282], ["N", 0.2755, 0.5315, 0.154], ["O", 0.8265, 0.5726, 0.9176], ["Be", 0.9908, 0.2783, 0.2088], ["Be", 0.0801, 0.3853, 0.9935], ["Be", 0.4947, 0.3655, 0.9302], ["Ti", 0.4534, 0.7223, 0.6433], ["N", 0.7709, 0.9832, 0.3313], ["Be", 0.6938, 0.4586, 0.5048], ["O", 0.5167, 0.4098, 0.1942], ["O", 0.0243, 0.3173, 0.5732], ["O", 0.127, 0.5192, 0.9272], ["Ti", 0.9835, 0.6223, 0.8907], ["Ti", 0.3979, 0.0948, 0.0016], ["O", 0.1243, 0.8848, 0.0515], ["O", 0.6042, 0.883, 0.1464], ["O", 0.2758, 0.733, 0.6565], ["Be", 0.8414, 0.3578, 0.3538], ["O", 0.6966, 0.5664, 0.6131], ["Ti", 0.5883, 0.216, 0.6561], ["O", 0.4943, 0.2355, 0.0043], ["O", 0.309, 0.9556, 0.5609], ["Ti", 0.4525, 0.0442, 0.5004], ["O", 0.5018, 0.6995, 0.2734], ["O", 0.7952, 0.0243, 0.9712], ["Ti", 0.2804, 0.1506, 0.3042], ["Ti", 0.2814, 0.0386, 0.7142], ["N", 0.5833, 0.359, 0.5635], ["O", 0.9967, 0.2949, 0.9144], ["O", 0.999, 0.638, 0.0816], ["O", 0.7035, 0.1783, 0.7687], ["O", 0.8565, 0.7541, 0.354], ["O", 0.9655, 0.1601, 0.1376], ["Be", 0.1252, 0.4753, 0.794], ["Ti", 0.7832, 0.011, 0.4927], ["O", 0.2801, 0.3033, 0.227], ["O", 0.0518, 0.0683, 0.9092], ["O", 0.5675, 0.7439, 0.5121], ["N", 0.8753, 0.8286, 0.1316], ["O", 0.9573, 0.2853, 0.3404], ["Ti", 0.5513, 0.4791, 0.6784], ["Ti", 0.7238, 0.3188, 0.8558], ["Ti", 0.0839, 0.9837, 0.4254], ["O", 0.8186, 0.3951, 0.4872], ["Ti", 0.6199, 0.998, 0.2668], ["O", 0.8217, 0.396, 0.7393], ["O", 0.5291, 0.6483, 0.7683], ["O", 0.4668, 0.8697, 0.7327], ["O", 0.785, 0.8555, 0.5617], ["Be", 0.3715, 0.4235, 0.2327], ["Be", 0.0132, 0.225, 0.4524], ["O", 0.3404, 0.7374, 0.4367], ["Be", 0.1585, 0.2885, 0.6294], ["O", 0.6335, 0.0905, 0.5329], ["O", 0.473, 0.9532, 0.9605], ["O", 0.9724, 0.5628, 0.2901], ["O", 0.022, 0.9409, 0.288], ["O", 0.1492, 0.5623, 0.4601], ["N", 0.7053, 0.6128, 0.146], ["O", 0.5051, 0.929, 0.382], ["O", 0.0581, 0.3964, 0.1372], ["O", 0.9444, 0.0769, 0.4959], ["Ti", 0.3037, 0.6617, 0.2752], ["Ti", 0.3299, 0.5859, 0.9922], ["Ti", 0.6691, 0.6084, 0.9829], ["Ti", 0.2987, 0.4906, 0.4981], ["O", 0.605, 0.1509, 0.2004], ["O", 0.9128, 0.6202, 0.5342], ["Be", 0.4918, 0.773, 0.1451], ["Ti", 0.8595, 0.6679, 0.2038], ["O", 0.1519, 0.7361, 0.2731], ["Be", 0.4819, 0.7765, 0.4024], ["O", 0.6808, 0.559, 0.3953], ["Be", 0.2486, 0.8053, 0.5332], ["O", 0.625, 0.432, 0.9707], ["O", 0.2419, 0.9745, 0.3386], ["O", 0.4113, 0.5394, 0.6117], ["Be", 0.0483, 0.5371, 0.1716], ["Ti", 0.5019, 0.8029, 0.8818], ["O", 0.3049, 0.1217, 0.8695], ["Be", 0.0945, 0.9247, 0.9078], ["O", 0.7703, 0.2618, 0.0056], ["N", 0.6741, 0.7774, 0.9194], ["Ti", 0.6499, 0.303, 0.1336], ["O", 0.3005, 0.0628, 0.1425], ["O", 0.9972, 0.7913, 0.9016], ["O", 0.2629, 0.3385, 0.5334], ["O", 0.1959, 0.909, 0.7998], ["Ti", 0.9179, 0.1481, 0.9928], ["O", 0.2047, 0.3024, 0.0003], ["O", 0.1044, 0.8224, 0.4941], ["O", 0.4148, 0.1611, 0.3966], ["Ti", 0.2039, 0.8945, 0.1913], ["Ti", 0.9227, 0.4449, 0.6121], ["Be", 0.8816, 0.8922, 0.2725], ["O", 0.4895, 0.6723, 0.032], ["O", 0.435, 0.1288, 0.6538], ["O", 0.1669, 0.143, 0.6845], ["Ti", 0.5891, 0.55, 0.2665], ["O", 0.1426, 0.1607, 0.4062], ["O", 0.1795, 0.3558, 0.7547], ["O", 0.5516, 0.3431, 0.7897], ["O", 0.3198, 0.7276, 0.8913], ["Ti", 0.7441, 0.8793, 0.034]]}, "run_times": ["r²SCAN and HSE06 on the channel's crystal in our DFT code (4 atoms): 11 s on 16 vCPUs (Intel Xeon).", "melt, quench and vibrations of the glass with PET-MAD, 6 runs (114 atoms): 1,135 to 1,305 s each on 4 vCPUs (Intel Xeon).", "r²SCAN relaxation of the glass in our DFT code, 6 runs (114 atoms): 187 to 464 s each on 16 vCPUs (AMD EPYC).", "levels of the glass in our DFT code, once with HSE06 and twice with dielectric-dependent PBE0, 6 runs (114 atoms): 283 to 493 s each on 16 vCPUs (AMD EPYC, Intel Xeon).", "melt and quench of the insulator on the channel with PET-MAD, 10 runs (303 atoms): 964 to 3,722 s each on 16 vCPUs (AMD EPYC, Intel Xeon).", "r²SCAN relaxation of the stack in our DFT code, 10 runs (393 atoms): 334 to 691 s each on 16 vCPUs (AMD EPYC, Intel Xeon)."]}